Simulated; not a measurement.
{"formula": "TiSn3O8", "space_group": "Immm", "property": "vacancy", "of": {"defect": "Ti vacancy", "charge": 0}, "method": {"name": "r²SCAN supercell, relaxed in a fixed cell", "program": "dft", "known_error": "In 25 pure metals the vacancy's energy was 0.3 eV from the measured one on average and up to 1.1 eV off, and five vacancies other than O's in compounds with a gap were 0.2 to 1.1 eV too low; no alloy or metallic compound was checked, and of magnetic compounds only two oxides, whose O vacancies were 0.3 and 0.9 eV too high."}, "notes": ["Those differ slightly, which adds to the error of any difference between the runs, and can by itself fail a check.", "It is in a supercell of 96 atoms that repeats every 11.3 Å.", "In the compound the chemical potential of Ti is at most its element's, and wherever it is lower, the vacancy costs less by as much.", "Only the neutral defect was calculated, though in a crystal with a gap a charged one may cost less.", "The values leave out spin–orbit coupling.", "The remaining notes are on the crystal's structure and ground state.", "The gap in r²SCAN is typically 20 to 30% too narrow, by our tests."], "caution": "Some of these results are doubtful; see the notes after them.", "values": {"formation_energy_with_its_atom_put_in_its_element_eV": 16.25, "the_same_with_no_atom_moved_eV": 17.75, "element_as": "ω-Ti (space group P6/mmm, lower in r²SCAN than its usual form)", "change_of_net_moment_muB": 2.0}, "structure": {"cell": {"a": 6.291, "b": 6.669, "c": 6.681}, "sites": [["Ti", "2a", 0, 0, 0], ["Sn", "2b", 0, 0.5, 0.5], ["Sn", "4f", 0.2492, 0.5, 0], ["O", "4g", 0, 0.2997, 0], ["O", "4h", 0, 0.1964, 0.5], ["O", "8m", 0.2392, 0, 0.1906]], "relaxed_in": "r²SCAN", "starting_structure": "an ordered model of a disordered alloy, made by putting other elements into a structure from the Materials Project or the Crystallography Open Database and relaxing it with the learned potential PET-OMat"}, "ground_state": {"method": "r²SCAN", "program": "dft", "energy_above_hull_meV_per_atom": 28, "magnetic_order": "none"}, "notes_on_the_results": {"notes": ["Relaxing moves the nearest atoms: 6 O by between 1.10 Å inwards and 0.13 Å outwards. That counts only the distance from the site, and the whole move is up to 1.87 Å. The distances that shorten by 0.4 Å or more, to under 3.6 Å, are 1 O–O from 3.01 to 1.25 Å, 1 O–Sn from 3.71 to 3.03 Å, 1 O–Sn from 4.82 to 3.09 Å, 2 O–O from 2.81 to 2.29 Å, 1 O–O from 3.94 to 2.52 Å and 2 O–O from 5.23 to 3.58 Å.", "The crystal's gap in r²SCAN is 2.47 eV, and the vacancy leaves 1.0 empty states in it, about 1.1 eV above the valence band, and 1.0 empty states in it, about 2.2 eV above the valence band. Its filled levels lie up to about 0.2 eV above the valence band.", "Many real oxides, nitrides and halides trap a hole on one or two anions beside a cation's vacancy, and a functional without exact exchange tends to spread it. So such a vacancy's empty levels may lie much deeper in the gap, and nothing here shows that it is a shallow acceptor.", "A learned potential (PET-OMat) gave DFT its first guess. It also pushed the atoms around this vacancy to look for other minima, and found three low ones. None of those led DFT to a clearly lower form. Six further starting structures for DFT had a new bond or two between the vacancy's anions. Those gave no clearly lower form. The lowest form with a new pair of O that had no moment was also relaxed with spin started on those atoms. That gave the lowest form. Such a search can miss a still lower form. Also relaxed: the same site from a pushed guess, 0.13 eV higher (its largest move is O's 1.91 Å and its shortest new contact is O–O at 1.28 Å); the same site from another pushed guess, 0.15 eV higher (its largest move is O's 1.55 Å and its shortest new contact is O–O at 1.25 Å); the same site from a starting structure with bonded anions, 0.34 eV higher (its largest move is O's 0.92 Å and its shortest new contact is O–O at 1.20 Å); the same site from another pushed guess, 0.76 eV higher; the same site from a starting structure with bonded anions, 1.07 eV higher; the same site from its first guess, 1.14 eV higher; the same site from a starting structure with bonded anions, 1.87 eV higher; the same site from a starting structure with bonded anions, 1.99 eV higher; the same site from a starting structure with bonded anions, 4.03 eV higher. Part of that comparison is only on the relaxation's coarser k-points."]}, "run_times": {"this_property": ["The learned potential PET-OMat, relaxations of a supercell with a vacancy (95 atoms, 1 defect position): 67 s on 16 vCPUs (AMD EPYC).", "r²SCAN relaxation in a fixed cell, 16 runs (95 atoms, 4 k-points): from 26 s (5 steps) to 1.9 min (spin-polarised, 10 steps) on 16 vCPUs, summing to 18 min.", "r²SCAN relaxation in a fixed cell, 3 runs (4 k-points): from 2.5 min (96 atoms, 6 steps) to 7.6 min (95 atoms, spin-polarised, 10 steps) on 4 vCPUs (Intel Xeon), summing to 14 min.", "r²SCAN single point, 22 runs (95 atoms): from 26 s to 61 s (both of those: 4 k-points, spin-polarised) on 16 vCPUs (AMD EPYC), summing to 15 min.", "r²SCAN single point, 9 runs: from 6 s (12 atoms, 128 k-points) to 5.5 min (95 atoms, 4 k-points, spin-polarised) on 4 vCPUs, summing to 24 min.", "r²SCAN single point, 6 runs (95 atoms, 4 k-points, spin-polarised): 98 s to 3.7 min each on 16 vCPUs (AMD EPYC), summing to 18 min.", "Together these used 16 vCPU-hours.", "Its runs, timed or not, include those on the perfect crystal, but not any shared ones behind its element's energy."]}}